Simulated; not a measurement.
{"formula": "Ca2FeAlPO3", "space_group": "P4/nmm", "property": "vacancy", "of": {"defect": "P vacancy", "charge": 0}, "method": {"name": "r²SCAN supercell, relaxed in a fixed cell", "program": "dft", "known_error": "In 25 pure metals the vacancy's energy was 0.3 eV from the measured one on average and up to 1.1 eV off; no alloy or metallic compound was checked, and of magnetic compounds only two oxides, whose O vacancies were 0.3 and 0.9 eV too high."}, "notes": ["It is in an antiferromagnetic supercell of 128 atoms that repeats every 10.5 Å.", "In the compound the chemical potential of P is at most its element's, and wherever it is lower, the vacancy costs less by as much.", "The remaining notes are on the crystal's structure and ground state.", "In square sheets of Fe in tetrahedra, r²SCAN gives moments that are too large, and often a gap. Real crystals with such sheets are mostly metals, with smaller moments or, as in FeSe and LiFeAs, no magnetic order.", "r²SCAN can give a metal moments that are too large, or that the real one lacks, and can choose the wrong order."], "caution": "The crystal's structure or ground state is in some doubt; see the notes after the results.", "structure": {"origin_choice": 2, "cell": {"a": 3.694, "c": 15.001}, "sites": [["Ca", "2c", 0.25, 0.25, 0.1929], ["Ca", "2c", 0.25, 0.25, 0.4169], ["Fe", "2a", 0.75, 0.25, 0], ["Al", "2c", 0.25, 0.25, 0.6869], ["P", "2c", 0.25, 0.25, 0.9121], ["O", "2c", 0.25, 0.25, 0.5673], ["O", "4f", 0.75, 0.25, 0.2918]], "relaxed_in": "r²SCAN", "starting_structure": "a calculated one from the Materials Cloud three-dimensional crystals database, as copied in the data set Massive Atomic Diversity"}, "values": {"formation_energy_with_its_atom_put_in_its_element_eV": 3.49, "the_same_with_no_atom_moved_eV": 3.74, "element_as": "black P (space group Cmce; measured enthalpies usually start from red P or else from white P, which lies higher)", "change_of_net_moment_muB": 0.1}, "ground_state": {"method": "r²SCAN", "program": "dft", "energy_above_hull_meV_per_atom": 0, "magnetic_order": "antiferromagnetic"}, "notes_on_the_results": {"notes": ["Relaxing moves the nearest atoms: 4 Fe by 0.11 Å inwards.", "A learned potential (PET-OMat) gave DFT its first guess, and found no other low minimum by pushing the atoms around this vacancy.", "The remaining notes are on the crystal's structure and ground state.", "In its magnetic order, a distortion strains the crystal by up to 0.3%, which is averaged out in the structure that is given."]}, "run_times": {"this_property": ["The learned potential PET-OMat, relaxations of a supercell with a vacancy (127 atoms, 1 defect position): 2.8 min on 16 vCPUs (AMD EPYC).", "r²SCAN relaxation in a fixed cell, 2 runs (8 k-points, spin-polarised): 2.8 min (128 atoms, 4 steps) and 2.9 min (127 atoms, 5 steps) on 16 vCPUs (AMD EPYC).", "r²SCAN single point, 5 runs (spin-polarised): from 14 s (32 atoms, 32 k-points) to 9.5 min (127 atoms, 30 k-points) on 16 vCPUs (AMD EPYC), summing to 16 min.", "Together these used 6.5 vCPU-hours.", "Its runs, timed or not, include those on the perfect crystal, but not any shared ones behind its element's energy."]}}